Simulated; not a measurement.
{"formula": "Ti6TaCo5", "space_group": "Immm", "property": "plasma frequency and Fermi velocity", "method": {"name": "r²SCAN", "program": "The DFT code and BoltzTraP2 26.3.1", "known_error": "In our tests on 28 metals, its plasma frequencies missed the measured ones by 13% in the median and were mostly too high, most of all in the magnets Fe and FeSn, at 1.7 and 2.6 times the measured."}, "notes": ["BoltzTraP2 interpolated the bands from 4063 irreducible k-points. The sums over the Fermi surface are at 300 K, without spin–orbit coupling. The plasma frequency is Drude's, unscreened. All electrons are taken to have one mean free path λ, which isn't calculated. Correlations that make electrons heavier are left out.", "These are the figures of the magnetic order that is given, and can change much with that order.", "The remaining notes are on the crystal's structure and ground state.", "r²SCAN puts the magnetic metals Cr, Fe and Co too low in energy beside many of their compounds, so one that has been made can seem unstable, most of all where that element is among its competing phases.", "r²SCAN can give a metal moments that are too large, or that the real one lacks, and can choose the wrong order."], "structure": {"cell": {"a": 4.287, "b": 6.069, "c": 12.859}, "sites": [["Ti", "4g", 0, 0.2582, 0], ["Ti", "8l", 0, 0.2466, 0.3304], ["Ta", "2b", 0, 0.5, 0.5], ["Co", "2c", 0.5, 0.5, 0], ["Co", "4i", 0, 0, 0.1687], ["Co", "4j", 0.5, 0, 0.331]], "relaxed_in": "r²SCAN", "starting_structure": "a calculated one from the Alexandria database"}, "values": {"plasma_frequency_eV": 2.8, "rms_fermi_velocity_1e5_m_per_s": 2.72, "resistivity_times_mean_free_path_1e-16_ohm_m2": 18.5, "lowest_plasma_frequency_eV": 2.56, "highest_plasma_frequency_eV": 2.93, "resistivity_times_mean_free_path_along_best_axis_1e-16_ohm_m2": 17.1, "resistivity_times_mean_free_path_along_worst_axis_1e-16_ohm_m2": 21.6, "spin_polarisation_of_current_percent": 18}, "ground_state": {"method": "r²SCAN", "program": "dft", "energy_above_hull_meV_per_atom": 86, "magnetic_order": "ferromagnetic"}, "notes_on_the_results": {"notes": ["The plasma frequency is 2.93 eV along a, 2.90 along b and 2.56 along c, with a root mean square of 2.80.", "The resistivity times λ is 17.1 × 10⁻¹⁶ Ω m² along a, 17.4 along b and 21.6 along c, with a harmonic mean of 18.5.", "The mean plasma frequency is 2.15 eV for the majority spin and 1.79 eV for the minority spin, which add in squares. In these sums the two spins have 0.36 and 0.21 states per eV and atom, with root-mean-square velocities of 2.64 and 2.87 × 10⁵ m/s. With one relaxation time, the current's spin polarisation is 18%, in favour of the majority spin."]}, "run_times": {"this_property": ["r²SCAN single point with band energies, 20 runs (12 atoms, 540 k-points, spin-polarised): from 33 s (bands at 93 k-points) to 1.9 min (bands at 320 k-points) on 16 vCPUs (Intel Xeon), summing to 19 min.", "BoltzTraP2, band interpolation and Boltzmann transport, 4 runs (12 atoms, 18 bands): from 6 s (484 irreducible k-points) to 20 s (1,331 irreducible k-points) on 4 vCPUs (AMD EPYC), summing to 41 s.", "BoltzTraP2, band interpolation and Boltzmann transport (12 atoms, 18 bands, 4,063 irreducible k-points): 85 s on 32 vCPUs (AMD EPYC).", "Together these used 6.0 vCPU-hours."]}}